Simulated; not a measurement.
{"formula": "Rh4Pt4In", "space_group": "I4/mmm", "property": "magnetic moments under pressure", "method": {"name": "r²SCAN, from cells of slightly less and more volume with the shape and atoms relaxed, at 0 K", "program": "dft", "known_error": "In our tests of r²SCAN on three strongly magnetic metals, the net moment's fall with pressure was within 12% of the measured one in two of them, but three times too small in YFe₂, and in 29 crystals whose d ln m/d ln V was 1 or more, another meta-GGA found no magnetic order in half, and typically differed by a factor of two in the rest."}, "notes": ["The values leave out spin–orbit coupling."], "caution": "The crystal's structure or ground state is in some doubt; see the notes after the results.", "values": {"log_moment_slope_with_log_volume": null, "hydrostatic_bulk_modulus_GPa": 241}, "structure": {"cell": {"a": 8.334, "c": 3.889}, "sites": [["Rh", "8h", 0.3322, 0.3322, 0], ["Pt", "8i", 0.3305, 0, 0], ["In", "2a", 0, 0, 0]], "relaxed_in": "r²SCAN", "starting_structure": "a calculated one from the Alexandria database"}, "ground_state": {"method": "r²SCAN", "program": "dft", "energy_above_hull_meV_per_atom": 69, "magnetic_order": "ferromagnetic", "kind_of_order_is_decided_in_this_method": false}, "notes_on_the_results": {"notes": ["With 2% less and more volume (steps of 0.02 in ln V), and the shape and atoms relaxed, in the same magnetic order, the pressure changes by +5.11 and −4.52 GPa, which is a bulk modulus of 241 GPa. Each 1% of volume changes a by 0.33% and c by 0.34%.", "The moments are lost when squeezed, so no slope is given. From the squeezed cell to the stretched one, the integral of the spin density's size is 0.000, 0.113 and 0.195 μB per atom.", "The remaining notes are on the crystal's structure and ground state.", "The magnetic order is undecided, since the lowest states are too close to rank with confidence. DFT often gives a metal weak moments that the real one lacks, so this one's may not be real."]}, "run_times": {"this_property": ["r²SCAN relaxation in a fixed cell, 6 runs (9 atoms, 648 k-points, spin-polarised): from 16 s (1 step) to 40 s (4 steps) on 16 vCPUs (Intel Xeon), summing to 2.8 min."]}}